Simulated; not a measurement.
{"formula": "Bi12GeO20", "space_group": "I23", "property": "point defect", "of": {"defect": "interstitial Ge"}, "method": {"name": "DD-RSH-CAM supercell at one k-point, with the atoms held where r²SCAN left them after a search in PBEsol, and corrected for its size", "program": "VASP 6.6.1, with our DFT code for the band gap and the permittivities, and pydefect 0.10.1 for the correction", "known_error": "This sort of defect wasn't checked systematically, but donors' levels deeper than 0.1 eV were 0.4 eV from measured ones on average, and anion vacancies' 0.2 eV."}, "notes": ["VASP then ran DD-RSH-CAM on seven of the defect's structures and on the perfect cell, with the atoms held. Those are the states that were stable in r²SCAN or might become so, and the hybrid hasn't tested any other charge. The valence-band top is the perfect cell's highest level, moved by r²SCAN's step from its k-point to the true top, and the gap of 4.3 eV is DD-RSH-CAM's by our DFT code. These values leave out spin–orbit coupling, which narrows the ground state's gap by 0.32 eV. DD-RSH-CAM's share of exact exchange falls from 100% at short range to 18% at long range, which is the inverse of the crystal's electronic permittivity, and is half way between at 0.4 Å.", "Only its likeliest places were calculated, so a lower one may have been missed. Only the nearest neighbours are listed, so longer bonds may be left out.", "In our tests on nine oxides of Zn, Cd or main-group metals, DD-RSH-CAM's gap was always wider than the measured one, by 0.7 eV on average. So this gap may be too wide, and levels may lie nearer one edge or both than is given.", "The remaining notes are on the crystal's structure and ground state.", "With spin–orbit coupling a gap in r²SCAN is usually too narrow, so it needn't be nearer the real one than the gap without."], "caution": "Some of these results are doubtful; see the notes after them.", "structure": {"cell": {"a": 10.191}, "sites": [["Bi", "24f", 0.0165, 0.1762, 0.6813], ["Ge", "2a", 0, 0, 0], ["O", "8c", 0.1004, 0.1004, 0.1004], ["O", "8c", 0.3049, 0.3049, 0.3049], ["O", "24f", 0.0127, 0.3663, 0.2514]], "relaxed_in": "r²SCAN", "starting_structure": "a measured one from the Crystallography Open Database"}, "values": {"host_band_gap_eV": 4.27, "stable_charges": [4, 2, 0, -2], "further_charges_may_be_stable": true, "transition_levels": [{"charges": "+4/+2", "above_valence_band_eV": 2.14, "below_conduction_band_eV": 2.13}, {"charges": "+2/0", "above_valence_band_eV": 3.86, "below_conduction_band_eV": 0.41}, {"charges": "0/-2", "above_valence_band_eV": 4.04, "below_conduction_band_eV": 0.23}]}, "ground_state": {"method": "r²SCAN", "program": "our DFT code", "energy_above_hull_meV_per_atom": 0, "magnetic_order": "none"}, "notes_on_the_results": {"notes": ["Charges from +4 to −2 were calculated, in a supercell of 66 atoms whose images lie 10.2 Å apart. There, at one mean-value k-point, away from Γ, VASP relaxed 22 defect structures with PBEsol, and then, with r²SCAN, the best at each charge that the defect held. A relaxation stops, often at its first step in the second functional, once it is predicted to gain under 4 meV more in the first or 8 meV in the second, and that gain is counted. One that runs out of steps may have up to 50 meV left. The size correction (after Kumagai and Oba) uses a static permittivity of 37.", "As the Fermi level rises through the gap, the defect's charge goes from +4 to +2, then 0, then −2. (+4/+2) lies 2.14 eV above the valence-band top and 2.13 eV below the conduction-band bottom. It takes more than one electron at once (negative U), and there the charge +3 lies 0.49 eV higher. (+2/0) lies 3.86 eV above the valence-band top and 0.41 eV below the conduction-band bottom. It takes more than one electron at once, but there the charge +1 lies 0.05 eV higher, so near that a negative U isn't shown. (0/−2) lies 4.04 eV above the valence-band top and 0.23 eV below the conduction-band bottom. It takes more than one electron at once, but there the charge −1 lies 0.10 eV higher, so near that a negative U isn't shown.", "Counting from the valence-band top, the study from r²SCAN's energies, in HSE06's gap of 3.6 eV, has (+4/+2) at 1.37 eV; (+2/0) at 3.21 eV. That puts (+4/+2) 2.26 eV and (+2/0) 0.41 eV below HSE06's conduction-band bottom.", "At a charge of +2, it has 3 O at 1.89 Å. At a charge of 0, it has 2 O at 1.92 Å, and one O atom has moved 0.9 Å away from it. At a charge of +4, it has 4 O at 1.77 Å, and 2 O atoms have moved 0.9 Å towards it. At a charge of −2, it has 2 O at 1.95 Å, and 2 O atoms have moved 0.7 Å away from it.", "At a charge of +3, DD-RSH-CAM leaves a force of 1.3 eV/Å, net of any in the perfect cell, on an atom of a localised state that misses being stable by 0.49 eV, so that state might gain up to some tenths of an eV by relaxing.", "That near the conduction-band bottom, and at so high a charge, (0/−2) may not lie in the gap at all, given the error of the correction for the cell's size.", "The remaining notes are on the crystal's structure and ground state.", "The ground state's band edges weren't searched for again with spin–orbit coupling, so its gap with that may be too wide.", "Without spin–orbit coupling, a wide gap in r²SCAN of an oxide of Bi is typically within about 10% of the measured edge of absorption."]}, "run_times": {"this_property": ["Our DFT code, r²SCAN DFPT permittivity and Born charges with their ground state (33 atoms, 3×3×3 k-mesh, further k-points of its own for the field's response): 5 s on one H100 GPU.", "Our DFT code, RPA@r²SCAN dielectric matrix at one q-point with its ground state (33 atoms, 1 k-point, 2,208 empty bands, 100 eV screening cutoff): 74 s on 16 vCPUs (AMD EPYC).", "Our DFT code, DD-RSH-CAM single point (33 atoms, 3×3×3 k-mesh): 1.8 min on 16 vCPUs (AMD EPYC).", "Our DFT code, DD-RSH-CAM's screened stand-in single point with band energies (33 atoms, 3×3×3 k-mesh, bands at 2 k-points): 3.0 min on 16 vCPUs (AMD EPYC).", "Our DFT code, r²SCAN single point (33 atoms, 5×5×5 k-mesh): 55 s on 4 vCPUs (Intel Xeon 6975P-C).", "Our DFT code, HSE06 single point with band energies (33 atoms, 3×3×3 k-mesh, bands at 2 k-points): 2.7 min on 16 vCPUs (Intel Xeon).", "Our DFT code, r²SCAN single point with band energies (33 atoms, 32 k-points, bands at 4 k-points): 27 s on 4 vCPUs (AMD EPYC).", "Our DFT code, r²SCAN DFPT Γ-point phonons, permittivity and Born charges with their ground state (33 atoms, 3×3×3 k-mesh, further k-points of its own for the field's response): 2.0 min on 16 vCPUs (AMD EPYC).", "pydefect, finite-size charge corrections, 30 runs: 2 to 3 s each on 4 vCPUs (AMD EPYC), summing to 80 s.", "Its runs, timed or not, include those on the perfect crystal, and the semilocal search for the defect's structures."]}}